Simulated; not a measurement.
{"formula": "NpRu2", "space_group": "Fd-3m", "property": "relaxed structure and formation energy", "method": {"name": "r²SCAN", "program": "dft", "known_error": "On compounds of Pa to Cm in our tests, with or without rVV10, it missed over 50 measured formation enthalpies by 0.07 to 0.08 eV per atom and 147 volumes by 2.2% on average."}, "notes": ["A learned potential took the relaxation's first steps, and DFT finished it. No distortion of lower symmetry was looked for, except any that an order of spins or orbitals brings, so the crystal may be unstable against one.", "The values with spin–orbit coupling rest on a further run, with no atom moved and the spins started along c. All the others leave it out. With Pa to Cm we haven't tested the coupling's effect on the formation energy against measurement, and it can differ much between functionals and between programs.", "The hull is built from a list of measured and predicted phases of these elements, in the same method. Most of those were relaxed by a learned potential and then loosely by DFT, which in a few left the potential's cell as it was.", "In our tests the cohesive energies of 22 transition metals missed by 0.4 eV per atom on average, and a compound carries its elements' errors in proportion.", "In our tests the cohesive energies of Th to Cm missed by up to 1 eV per atom.", "The states at the Fermi level are averaged over about 0.1 eV.", "The formation energy is relative to α-Np and hcp Ru.", "Our list of phases has no other structure of this formula, so none was compared.", "A partly filled 5f shell has several states in r²SCAN, and a calculation can end in one that is up to 0.1 eV per atom above the lowest, with another gap and another ranking of the magnetic orders. In our tests, r²SCAN's volumes for metals with moments on uranium, plutonium or americium ran from 6% too small to 15% too large.", "The moments on neptunium are the spins alone, without the orbital moment, which opposes the spin and is usually as large or larger. The real moments on neptunium, and their order, may be quite different, and in many such metals they vanish.", "Neptunium has no stable isotope, so this crystal is radioactive.", "DFT can miss strong correlation in the 5f bands of neptunium, so the real states at the Fermi level may be quite different.", "The magnetic orders were compared without spin–orbit coupling, which is strong on Ru, and can change which is lowest.", "r²SCAN can give a metal moments that are too large, or that the real one lacks, and can choose the wrong order."], "caution": "Some of these results are doubtful; see the notes after them.", "values": {"formation_energy_eV_per_atom": -0.22, "energy_above_hull_meV_per_atom": 0, "cohesive_energy_eV_per_atom": 5.87, "band_gap_eV": 0.0, "states_at_fermi_level_per_eV_per_atom": 0.96, "unenhanced_sommerfeld_coefficient_mJ_per_K2_per_mol_of_atoms": 2.26, "density_g_per_cm3": 13.78, "volume_Å3_per_atom": 17.64, "magnetic_order": "ferrimagnetic", "kind_of_order_is_decided_in_this_method": true, "net_moment_μB_per_formula_unit": 2.34, "formation_energy_with_spin_orbit_eV_per_atom": -0.229, "band_gap_with_spin_orbit_eV": 0.0, "states_at_fermi_level_with_spin_orbit_per_eV_per_atom": 1.11, "dimensions_of_bonding": 3, "is_polar": false, "nearest_neighbours_Å": {"Ru–Ru": 2.65, "Np–Ru": 3.11}, "neighbours": {"Np": "12 Ru at 3.11 Å and 4 Np at 3.25 Å", "Ru": "6 Ru at 2.65 Å and 6 Np at 3.11 Å [icosahedron]"}, "lowest_mixture_of_other_formulas": [{"formula": "NpRu", "space_group": "Pm-3m", "share_of_atoms": 0.667, "formation_energy_eV_per_atom": -0.31, "structure_is_by_analogy": true}, {"formula": "Ru", "share_of_atoms": 0.333}], "energy_above_that_mixture_meV_per_atom": -14}, "measured": ["Measured at an unlisted temperature: a = 7.446 Å (Aldred et al., Physical Review B 10, 1011, 1974; COD 1537625). The relaxed volume is 2.5% larger.", "Measured: volume 17.20 Å³/atom (diffraction)."], "structure": {"origin_choice": 2, "cell": {"a": 7.508}, "sites": [["Np", "8a", 0.125, 0.125, 0.125], ["Ru", "16d", 0.5, 0.5, 0.5]], "relaxed_in": "r²SCAN", "before_relaxation": {"source": "a measured one from the Crystallography Open Database", "space_group": "Fd-3m", "origin_choice": 2, "cell": {"a": 7.446}, "sites": [["Np", "8a", 0.125, 0.125, 0.125], ["Ru", "16d", 0.5, 0.5, 0.5]]}}, "notes_on_the_results": {"notes": ["The relaxed crystal is itself among the listed phases, one from the Materials Project, and the Materials Project or the COD lists a sample in its space group.", "Spin–orbit coupling's change in the states at the Fermi level is so large that it may come from a sharp peak in the density of states, and is then unreliable."]}, "run_times": {"relaxation_and_ground_state": ["r²SCAN single point, 8 runs (spin-polarised): from 11 s (6 atoms, 5×5×5 k-mesh) to 44 s (12 atoms, 256 k-points, light settings) on 4 vCPUs (AMD EPYC), summing to 3.5 min.", "r²SCAN single point, 3 runs (spin-polarised): from 18 s (12 atoms, 216 k-points, light settings) to 43 s (12 atoms, 500 k-points) on 16 vCPUs (AMD EPYC), summing to 96 s.", "r²SCAN relaxation (6 atoms, 7×7×7 k-mesh, spin-polarised, 5 steps): 45 s on 4 vCPUs (AMD EPYC).", "r²SCAN relaxation (12 atoms, 196 k-points, spin-polarised, 7 steps): 90 s on 16 vCPUs (AMD EPYC).", "r²SCAN single point with band energies (6 atoms, 1,024 k-points, bands at 83 k-points, spin-polarised): 43 s on 4 vCPUs (AMD EPYC).", "r²SCAN single point with density of states (6 atoms, 6×6×6 k-mesh, 12×12×12 k-mesh for the density of states, spin-polarised): 23 s on 4 vCPUs (AMD EPYC).", "r²SCAN+SOC single point with density of states (6 atoms, 6×6×6 k-mesh, 12×12×12 k-mesh for the density of states): 77 s on 16 vCPUs (AMD EPYC).", "Together these used 91 vCPU-minutes."]}}